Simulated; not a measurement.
{"fragment": "SiI4", "formula": "SiI4", "face": "NiSi(010)", "about": "Part of a network of reactions for the thermal atomic layer deposition of NiSi on itself. The slab was cut from the crystal at rev-vdW-DF2's lattice (a = 5.156, b = 3.364, c = 5.600 Å), and is 6.7 Å thick, with its lowest 40% of atoms held and Ni and Si outermost. In rev-vdW-DF2 its surface energy is 16% above that of the lowest face that was tried, (111), at chemical potentials midway between those of the film's equilibria with its two neighbouring solids. In rev-vdW-DF2's tests of this slab with Cl, CO and an adatom, a finer k-mesh than the energies' moved an energy of adsorption by up to 0.01 eV (0.9%), a wider cell (where the site was the same) by 0.05 eV (3.9%), and more held layers by 0.03 eV (2.3%), where the percentages are of those energies' mean size. Large adsorbates in the wide cell also shift the top atoms sideways, by up to 0.5 Å, which those tests don't cover. ", "method": "Plane-wave PAW DFT. rev-vdW-DF2 made the structures and vibrations, from starts that learned potentials proposed, and r²SCAN+rVV10, optB88-vdW and RPBE are single points on those structures. optB88-vdW is close kin to rev-vdW-DF2, so their agreement shows little, and RPBE has no dispersion, so it binds large fragments too weakly. A star marks what is adsorbed. Each fragment is alone in its cell on a clean face, where a film that grows is crowded and rough. Energies are electronic, with no zero-point energy unless they say so. The slab is Ni40Si40, with its lowest 32 atoms held, in a cell of 1.16 nm² by 25 Å, with a dipole correction. Its k-mesh is 2×2 shifted for structures and 3×3 shifted for energies, which are extrapolated from a Gaussian smearing of 0.2 eV. Each energy had a search for lower electronic states. rev-vdW-DF2's also tested for a magnet, and the other methods have spin only where it found one. Free molecules and solids were relaxed in rev-vdW-DF2 too, in cells and meshes of their own, and each method has one cutoff for them and the slab. Atoms count as bonded within 1.22 times the sum of their covalent radii plus 0.1 Å, and hollows of different stacking aren't told apart. Wavenumbers are with the slab held still, so by the reduced mass the stretch of a bond to one of its atoms is too low, by up to about half where that atom is much the lighter.", "search": "The learned potential PET-MAD relaxed 112 starts, which were made by bringing the free molecule down onto the face, and as that could put its centre on the slab, 72 more that were docked. It then tried 96 changes to the lowest. Another learned potential relaxed 144 more starts. DFT relaxed 3 of the proposed structures.", "known_errors": ["Against 9 binding energies of H, O and small molecules on Ru, Rh and Ir, derived from measurements, the mean absolute error was 0.33 eV (29% of the mean size) in rev-vdW-DF2, 0.49 (43%) in r²SCAN+rVV10, 0.33 (29%) in optB88-vdW and 0.29 (25%) in RPBE. In rev-vdW-DF2, all of them were too strong. RPBE's error is mostly that of NH₃ and two alkanes, which it binds too weakly or not at all. In rev-vdW-DF2, 7 differences between them of over 0.2 eV (0.61 on average) were 25% off, and 100% had the right sign. So rev-vdW-DF2 missed our pass mark (0.2 eV and 25%, with differences under 50% off and 85% right in sign). Trends between faces are barely tested. No measured case had a halogen, a precursor or a large ligand, or was on Mo or a compound.", "A random 75 early fragments were searched again, about three times as hard and from another seed. In rev-vdW-DF2 that found a state over 0.1 eV lower (3% of a mean formation energy) in 6 of them, by at most 0.8 eV. The larger ones among them had had about 50 to 65 starts on PET-MAD, where later ones have 112."], "first_starts_that_became_something_else_on_PET-MAD": {"SiI3* + I*": 76, "SiI2* + 2 I*": 1}, "outcome": "No minimum was found in which it stays whole. In rev-vdW-DF2 the lowest of its starts relaxed to SiI3* + I*.", "run_times": ["a search for a fragment's poses with the learned potential PET-MAD (85 atoms): 1,410 s on 16 vCPUs (Intel Xeon).", "relaxations with a learned potential, and not DFT (85 atoms): 29 s on one shared H100.", "rev-vdW-DF2 relaxation of a slab, 4 runs (80 to 85 atoms): 40 to 369 s each on 16 vCPUs (AMD EPYC, Intel Xeon).", "rev-vdW-DF2 single point on a slab, with a search for lower electronic states, 2 runs (80 atoms): 38 to 545 s each on 16 vCPUs (Intel Xeon).", "r²SCAN+rVV10 single point on a slab, with a search for lower electronic states (80 atoms): 477 s on 16 vCPUs (Intel Xeon).", "optB88-vdW single point on a slab, with a search for lower electronic states (80 atoms): 35 s on 16 vCPUs (AMD EPYC).", "RPBE single point on a slab, with a search for lower electronic states (80 atoms): 28 s on 16 vCPUs (AMD EPYC)."]}